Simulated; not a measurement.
{"formula": "Ca2CuAu", "space_group": "P2_1/m", "property": "electric field gradients and quadrupole couplings", "method": {"name": "r²SCAN", "program": "dft", "known_error": "These runs use's own PAW data, which differ from the ground state's."}, "notes": ["The gradients are for atoms at rest. Vzz is the tensor's principal value of largest size. A coupling is the size of eQVzz/h, for the isotope's tabulated quadrupole moment Q (Stone, IAEA, INDC(NDS)-0833, 2021). A site's number counts its element's sites in the structure's order.", "Spin–orbit coupling is left out, which can move the gradients at and beside Au. In our tests it moved some heavy elements' by next to nothing, and Bi's in Bi₂Se₃ by over half."], "caution": "Some of these results are doubtful; see the notes after them.", "values": {"sites": {"Ca1": {"Vzz_1e21_V_per_m2": -0.83, "asymmetry": 0.76, "isotope": "43Ca", "quadrupole_coupling_size_MHz": 0.818, "highest_NQR_line_MHz": 0.165}, "Ca2": {"Vzz_1e21_V_per_m2": -0.75, "asymmetry": 0.13, "isotope": "43Ca", "quadrupole_coupling_size_MHz": 0.738, "highest_NQR_line_MHz": 0.158}, "Cu": {"Vzz_1e21_V_per_m2": -3.39, "asymmetry": 0.91, "isotope": "63Cu", "quadrupole_coupling_size_MHz": 18.0, "highest_NQR_line_MHz": 10.2}, "Au": {"Vzz_1e21_V_per_m2": 15.1, "asymmetry": 0.71, "Vzz_axis": "at 90° to its shortest bond (to Cu)", "isotope": "197Au", "quadrupole_coupling_size_MHz": 200, "highest_NQR_line_MHz": 108}}}, "structure": {"cell": {"a": 5.806, "b": 4.366, "c": 8.235, "beta": 110.28}, "sites": [["Ca", "2e", 0.2123, 0.25, 0.4282], ["Ca", "2e", 0.7144, 0.25, 0.9296], ["Cu", "2e", 0.65, 0.25, 0.2841], ["Au", "2e", 0.1487, 0.25, 0.7832]], "relaxed_in": "r²SCAN", "starting_structure": "a calculated one from the Alexandria database"}, "ground_state": {"method": "r²SCAN", "program": "dft", "energy_above_hull_meV_per_atom": 20, "magnetic_order": "none"}, "notes_on_the_results": {"notes": ["By Löwdin's projections in the DFT code, Au's d orbitals hold 9.70 electrons, and dxy + dx²−y² − (dxz + dyz)/2 − dz² is −0.01, with z along the axis of Vzz. These counts move charge from anions to cations, so they compare only between sites with like neighbours, and to about 0.03 electron. A positive imbalance makes Vzz more positive, but uneven p orbitals, which aren't counted, often outweigh it.", "The gradient at Au is less sure than the known error says. Those of linear gold(I) were 11 to 38% too small, and those of square-planar gold(III) up to 1.9 mm/s off, most of all where the measured one is near zero.", "At Ca1, Ca2 and Cu, a coarser mesh of k-points may change the gradient by up to a quarter, or by 0.04 × 10²¹ V/m² where it is small.", "Where the asymmetry is near 1, Vzz's sign and axis say little."]}, "run_times": {"this_property": ["r²SCAN single point with electric field gradients (8 atoms, 2,100 k-points): 47 s on 16 vCPUs (Intel Xeon).", "r²SCAN single point with electric field gradients on a coarser k-mesh as a check (8 atoms, 968 k-points): 2.6 min on 4 vCPUs (Intel Xeon).", "r²SCAN single point (8 atoms, 480 k-points): 16 s on 16 vCPUs (AMD EPYC).", "Together these used 27 vCPU-minutes."]}}